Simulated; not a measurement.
{"formula": "Au13Ge2", "space_group": "P-1", "property": "orbital make-up of the electronic states", "method": {"name": "r²SCAN, with Löwdin's projections of the states", "program": "our DFT code", "known_error": "In our tests on 61 crystals, our DFT code and VASP agreed within 0.05 eV on a centre and 1 point on a share nine times in ten, but another choice of orbitals often changes a share by 10 to 60% of itself, and typically moves a centre by 0.1 eV, or by 0.3 for an early metal's d and 0.7 for a metal's p."}, "notes": ["Our DFT code projects the states on free atoms' orbitals, made orthogonal by Löwdin's method, and our own script averages over energy, so counts and shares are approximate.", "A shell's centre is the mean energy of the middle 80% of its filled states, over all its element's atoms, and its marks are the means around their 10% and 90% points. Its count includes its share of the bonds, so a formally empty shell has one too.", "Energies are from the Fermi level, and states are counted down to −12 eV, or −17 for Ge 4s and Ge 4p. A shell may have gaps between its marks, so its centre is a mean and needn't be a level. Weight in a distant band can pull a mark far out, and the centre too.", "Densities of states are of both spins, and are converged to about 5%, except beside narrow peaks and in dips. Those at the Fermi level are averaged over about 0.1 eV, so beside a steep edge they take in its tail.", "These states are calculated without spin–orbit coupling, which would split Au 5d."], "caution": "Some of these results are doubtful; see the notes after them.", "values": {"filled_shells": {"Au 5d": {"electrons_per_atom": 9.7, "centre_eV": -4.35, "lower_mark_eV": -6.2, "upper_mark_eV": -2.4}, "Ge 4s": {"electrons_per_atom": 1.7, "centre_eV": -8.71, "lower_mark_eV": -10.9, "upper_mark_eV": -1.7}, "Ge 4p": {"electrons_per_atom": 2.9, "centre_eV": -4.21, "lower_mark_eV": -7.2, "upper_mark_eV": -0.6}}, "states_at_the_fermi_level_per_eV_per_atom": 0.26, "mean_states_per_eV_per_atom_in_ranges_from_the_fermi_level": {"−1.5 to 0 eV": 0.33, "−0.3 to 0 eV": 0.28, "0 to 0.3 eV": 0.25, "0 to 1.5 eV": 0.27}, "shares_at_the_fermi_level_percent": {"Au 5d": 27, "Ge 4p": 22, "Ge 4s": 3, "the rest": 49}, "states_at_the_fermi_level_per_eV_per_atom_of_its_element": {"Au 5d": 0.079, "Ge 4s": 0.054, "Ge 4p": 0.42}}, "structure": {"cell": {"a": 5.381, "b": 7.037, "c": 7.665, "alpha": 99.97, "beta": 98.57, "gamma": 102.79}, "sites": [["Au", "1a", 0, 0, 0], ["Au", "2i", 0.041, 0.6916, 0.7292], ["Au", "2i", 0.1973, 0.7223, 0.3975], ["Au", "2i", 0.2541, 0.1383, 0.5008], ["Au", "2i", 0.2749, 0.595, 0.0385], ["Au", "2i", 0.4969, 0.5779, 0.6884], ["Au", "2i", 0.5084, 0.9937, 0.8041], ["Ge", "2i", 0.2043, 0.2512, 0.8292]], "relaxed_in": "r²SCAN", "starting_structure": "a calculated one from the Alexandria database"}, "ground_state": {"method": "r²SCAN", "program": "our DFT code", "energy_above_hull_meV_per_atom": 71, "magnetic_order": "none"}, "notes_on_the_results": {"notes": ["Within 1.5 eV of the Fermi level the density of states, per eV and atom and averaged over about 0.1 eV, is highest (0.40) at the lower end of that range. Within 1.5 eV of the Fermi level it is lowest (0.24) at +0.20 eV.", "The rest of the states lies in shells that aren't named, such as most elements' outer s, or in no orbital, as between the atoms. At the Fermi level it is so large that the named shells are a poor description. Most metals' empty p shells aren't projected on, so their neighbours' counts and shares take in part of that weight."]}, "run_times": {"this_property": ["Our DFT code, r²SCAN single point with density of states (15 atoms, 210 k-points, 1,170-point k-mesh for the density of states): 2.3 min on 16 vCPUs (Intel Xeon)."]}}